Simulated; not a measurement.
{"formula": "Ba2MnSe2F2", "space_group": "P-4m2", "property": "piezoelectric response", "method": {"name": "r²SCAN, from the Berry phases and stresses of strained cells, the Born charges and the vibrations at Γ, at 0 K, with those charges from Berry phases, and with the electronic permittivity in HSE06, in its magnetic order", "program": "dft", "known_error": "In our tests of r²SCAN on three crystals like wurtzite, d₃₃ was 2 to 20% from the measured one, and a soft crystal's coefficients, or those whose electrons' and atoms' parts largely cancel, can be much further off; none of those tests was on a magnet."}, "notes": ["Perturbation theory here doesn't take r²SCAN with spin, so the electronic permittivity, on which k² and g rest in part, is HSE06's. In our tests HSE06's electronic permittivity was 5% below the measured one in MnO, and 7 to 25% below PBEsol+U's in four oxides.", "The coefficients are the independent ones of one domain, in Voigt's notation, with x along a and y in the plane of a and b. e is for a held strain, and d for a free crystal. Both change sign in the inverted crystal.", "The remaining notes are on the crystal's structure and ground state.", "r²SCAN can choose the wrong magnetic order, or give one to a crystal that really has none."], "caution": "The crystal's structure or ground state is in some doubt; see the notes after the results.", "values": {"largest_longitudinal_e_C_per_m2": 0.1, "largest_longitudinal_d_pC_per_N": 1.4, "largest_shear_d_pC_per_N": 3.1, "size_of_hydrostatic_d_pC_per_N": 0.0, "largest_longitudinal_g_mV_m_per_N": 15.0, "largest_thickness_coupling_k2_percent": 0.1, "largest_shear_thickness_coupling_k2_percent": 0.2, "largest_clamped_film_e31f_C_per_m2": 0.11, "largest_harvesting_figure_GPa": 0.12, "e_C_per_m2": {"e15": 0.07, "e31": 0.11}, "d_pC_per_N": {"d15": 2.1, "d31": 1.5}, "elastic_constants_GPa": {"C11": 94.8, "C12": 25.2, "C13": 39.1, "C33": 60.5, "C44": 33.4, "C66": 21.1}}, "structure": {"cell": {"a": 4.242, "c": 9.375}, "sites": [["Ba", "2g", 0, 0.5, 0.3337], ["Mn", "1a", 0, 0, 0], ["Se", "2g", 0, 0.5, 0.8447], ["F", "1c", 0.5, 0.5, 0.5], ["F", "1d", 0, 0, 0.5]], "relaxed_in": "r²SCAN", "starting_structure": "a calculated one from the Open Quantum Materials Database"}, "ground_state": {"method": "r²SCAN", "program": "dft", "energy_above_hull_meV_per_atom": 7, "magnetic_order": "antiferromagnetic"}, "notes_on_the_results": {"notes": ["The longitudinal e is largest in size along (x, y, z) = (0.82, 0.00, 0.58), at +0.10 C/m². Of that, −0.24 comes from the electrons with the atoms held, and +0.34 from the atoms' shifts, to which the vibration at 184 cm⁻¹ (52% Mn and 47% Se, by kinetic energy) gives +0.18.", "A plate's most nearly longitudinal thickness vibration has a coupling k² of up to 0.1%, with the plate's normal along (x, y, z) = (0.79, 0.00, 0.61). Along it, the static permittivity with the cell held is 10.5, and the stiffness against stretching is 95 GPa. A shear thickness vibration's k² is up to 0.2%, with the normal along (x, y, z) = (0.50, 0.50, 0.71). Its motion is along (x, y, z) = (0.71, −0.71, 0.00), with an e of 0.09 C/m² in size and a stiffness at zero field of 34.1 GPa. The static permittivity along that normal is 10.5.", "In a film that its substrate holds in the plane, the transverse coefficient e₃₁,f, which is the charge on its faces for a stretch in the plane, is up to 0.11 C/m² in size, with the film's normal along c. With that normal, e₃₁,f is −0.11 C/m² for a stretch along (x, y, z) = (0.00, 1.00, 0.00), against +0.11 for one across that. Of the −0.11, +0.15 comes from the electrons with the atoms held, and −0.26 from the atoms' shifts, to which the vibration at 90 cm⁻¹ (52% Se and 41% Ba, by kinetic energy) gives −0.20. The harvesting figure e₃₁,f²/ε is up to 0.12 GPa, with the normal along c, where the film's relative permittivity is 10.7.", "In size, the largest longitudinal d is 1.4 pC/N, along (x, y, z) = (0.82, 0.00, 0.58). The largest voltage coefficient g of a plate with electrodes on its faces, which is d over the free crystal's permittivity, both along its normal, is 15.0 mV m/N, along (x, y, z) = (0.82, 0.00, 0.57). The largest shear coefficient of any cut is 3.1 pC/N in size, with the field along c, and the shear in the plane normal to the field. The crystal isn't polar, so an equal pressure on all sides gives no polarisation.", "For comparison, the crystal was relaxed again and calculated wholly in PBEsol, with a U of 3.9 eV on Mn. Its volume there is 1.9% smaller. Its gap on the k-mesh is then 2.39 eV. That gives a largest longitudinal e of 0.11 C/m² and d of 1.7 pC/N. That relaxation, and any run in PBEsol with phonons or Berry phases, count in this record's times, but not in its values.", "The remaining notes are on the crystal's structure and ground state.", "Without a U, the gap in r²SCAN of a compound with moments on an open d shell can be several times too narrow."]}, "run_times": {"this_property": ["r²SCAN finite-difference Γ-point phonons with their ground state (14 atoms, 75 k-points, spin-polarised): 3.1 min on 16 vCPUs (Intel Xeon).", "r²SCAN single point with Berry-phase polarisation, 2 runs (14 atoms, 5×5×5 k-mesh, spin-polarised): 46 to 52 s each on 4 vCPUs (Intel Xeon).", "r²SCAN single point with Berry-phase polarisation, 16 runs (14 atoms, 5×5×5 k-mesh, spin-polarised): 15 to 66 s each on 16 vCPUs, summing to 8.9 min.", "HSE06 single point (14 atoms, 3×3×3 k-mesh, spin-polarised): 36 s on 16 vCPUs (AMD EPYC).", "HSE06 DFPT permittivity and Born charges with their ground state (14 atoms, 3×3×3 k-mesh, further k-points of its own for the field's response, spin-polarised): 5.4 min on 32 vCPUs (Intel Xeon).", "PBEsol+U single point, 2 runs (14 atoms, spin-polarised): 18 s (32 k-points) and 27 s (147 k-points) on 4 vCPUs (Intel Xeon).", "PBEsol+U relaxation (14 atoms, 32 k-points, spin-polarised, 5 steps): 31 s on 4 vCPUs (Intel Xeon).", "PBEsol+U single point with band energies (14 atoms, 147 k-points, bands at 39 k-points, spin-polarised): 20 s on 16 vCPUs (Intel Xeon).", "PBEsol+U single point with band energies (14 atoms, 147 k-points, bands at 17 k-points, spin-polarised): 42 s on 4 vCPUs (Intel Xeon).", "PBEsol+U DFPT Γ-point phonons, permittivity and Born charges with their ground state (14 atoms, 75 k-points, further k-points of its own for the field's response, spin-polarised): 91 s on 16 vCPUs (Intel Xeon).", "PBEsol+U single point with Berry-phase polarisation, 3 runs (14 atoms, 5×5×5 k-mesh, spin-polarised): 33 to 47 s each on 4 vCPUs (Intel Xeon), summing to 2.0 min.", "PBEsol+U single point with Berry-phase polarisation, 2 runs (14 atoms, 5×5×5 k-mesh, spin-polarised): 26 s each on 16 vCPUs (Intel Xeon).", "Together these used 7.3 vCPU-hours."]}}